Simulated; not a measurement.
{"formula": "LiAlTe2", "space_group": "I-42d", "property": "Seebeck coefficient against doping and temperature", "of": {"carriers": "holes"}, "method": {"name": "Boltzmann equation at a constant relaxation time, on r²SCAN's bands with spin–orbit coupling and without rVV10", "program": "The DFT code and BoltzTraP2 26.3.1", "known_error": "In our only tests with gaps over 1 eV in r²SCAN, on three oxides and TiCoSb, whose gaps reach 2.2 eV, it fell short of all 14 measured coefficients, typically by a third."}, "notes": ["BoltzTraP2 interpolated the bands from 137 k-points that symmetry leaves distinct, and misses further points near the edges by about 3 meV.", "Each mass is that of one parabolic band with as many holes and the same conductivity or Seebeck coefficient.", "The values without an axis are for grains of all orientations side by side.", "While one sign of carrier conducts, the coefficient depends on how the relaxation time changes with energy, and not on its length. The second set of values has scattering in proportion to the density of states, which in doped crystals missed measurements by more, nearly always falling short, and sometimes had the wrong sign.", "Doping only moves the Fermi level in the static crystal's bands, which is crude at 10²¹ per cm³. Phonon drag and polarons are left out, and whether the crystal can be so doped or so heated isn't calculated.", "The remaining notes are on the crystal's structure and ground state.", "The gap in r²SCAN+rVV10 is typically 20 to 30% too narrow, by our tests.", "With spin–orbit coupling a gap in r²SCAN+rVV10 is usually too narrow, so it needn't be nearer the real one than the gap without."], "values": {"net_doping_per_cm3": [1e+18, 1e+19, 1e+20, 1e+21], "seebeck_coefficient_microvolt_per_K": {"300 K": [441, 256, 130, 55], "600 K": [599, 404, 230, 98], "900 K": [681, 483, 293, 129]}, "seebeck_coefficient_with_scattering_by_density_of_states_microvolt_per_K": {"300 K": [346, 160, 43, 15], "600 K": [472, 278, 114, 29], "900 K": [556, 360, 177, 48]}, "seebeck_coefficient_by_axis_microvolt_per_K": {"a": {"300 K": [455, 269, 137, 53], "600 K": [608, 413, 235, 96], "900 K": [683, 486, 294, 126]}, "c": {"300 K": [423, 238, 118, 58], "600 K": [584, 390, 222, 102], "900 K": [676, 479, 291, 135]}}, "conductivity_over_relaxation_time_1e18_per_ohm_m_s": {"300 K": [0.042, 0.4, 3.3, 27], "600 K": [0.032, 0.32, 3.0, 24], "900 K": [0.027, 0.27, 2.6, 21]}, "conductivity_over_relaxation_time_by_axis_1e18_per_ohm_m_s": {"a": {"300 K": [0.036, 0.35, 3.2, 27], "600 K": [0.031, 0.31, 2.9, 24], "900 K": [0.026, 0.26, 2.5, 21]}, "c": {"300 K": [0.053, 0.49, 3.5, 27], "600 K": [0.036, 0.35, 3.1, 25], "900 K": [0.028, 0.28, 2.7, 22]}}, "fermi_level_below_the_valence_band_top_eV": {"300 K": [-0.06, 0.0, 0.09, 0.27], "600 K": [-0.21, -0.09, 0.05, 0.25], "900 K": [-0.39, -0.21, -0.02, 0.22]}, "conductivity_mass_in_electron_masses": {"300 K": [0.68, 0.71, 0.86, 1.1], "600 K": [0.87, 0.88, 0.94, 1.2], "900 K": [1.0, 1.1, 1.1, 1.3]}, "seebeck_mass_in_electron_masses": {"300 K": [0.67, 0.71, 1.1, 1.9], "600 K": [1.1, 1.2, 1.3, 1.8], "900 K": [1.4, 1.4, 1.5, 1.7]}, "highest_power_factor_over_relaxation_time_1e10_W_per_m_K2_s": {"300 K": 8.5, "600 K": 25, "900 K": 37}, "doping_at_that_power_factor_per_cm3": {"300 K": 6e+20, "600 K": 6e+20, "900 K": 7e+20}, "seebeck_coefficient_at_that_power_factor_microvolt_per_K": {"300 K": 70, "600 K": 123, "900 K": 155}, "with_a_coefficient_of_at_least_100_microvolt_per_K": {"highest_power_factor_over_relaxation_time_1e10_W_per_m_K2_s": {"300 K": 7.4}, "doping_at_that_power_factor_per_cm3": {"300 K": 2e+20}, "seebeck_coefficient_at_that_power_factor_microvolt_per_K": {"300 K": 100}}, "gap_of_these_bands_eV": 2.52}, "structure": {"cell": {"a": 6.35, "c": 11.766}, "sites": [["Li", "4a", 0, 0, 0], ["Al", "4b", 0, 0, 0.5], ["Te", "8d", 0.2669, 0.25, 0.125]], "relaxed_in": "r²SCAN+rVV10", "starting_structure": "a measured one from the Crystallography Open Database"}, "ground_state": {"method": "r²SCAN+rVV10", "program": "dft", "energy_above_hull_meV_per_atom": 0, "magnetic_order": "none"}, "notes_on_the_results": {"notes": ["The bands have a gap of 2.52 eV, against a gap of 2.73 eV without spin–orbit coupling.", "Within 0.3 eV of their top, the valence bands have maxima at Γ (one valley) and at Γ (one valley, 0.14 eV lower).", "The highest power factor is sought among the dopings of 10¹⁷ to 10²¹ per cm³ that give the coefficient the carriers' own sign, and leave the Fermi level within 0.5 eV of the gap. At 300 K its coefficient is under 100 μV/K in size, so the carriers' own conduction of heat would leave a poor thermoelectric."]}, "run_times": {"this_property": ["r²SCAN single point, 2 runs (8 atoms): 8 s (36 k-points) and 10 s (200 k-points) on 4 vCPUs (AMD EPYC).", "r²SCAN single point with band energies, 2 runs (8 atoms, 36 k-points): 7 s (bands at 10 k-points) and 14 s (bands at 49 k-points) on 4 vCPUs (AMD EPYC).", "r²SCAN+SOC single point with band energies, 3 runs (8 atoms, 36 k-points): from 11 s (bands at 27 k-points) to 22 s (bands at 96 k-points) on 16 vCPUs, summing to 47 s.", "BoltzTraP2, band interpolation and Boltzmann transport (8 atoms, 18 bands, 137 irreducible k-points): 11 s on 4 vCPUs (Intel Xeon).", "BoltzTraP2, band interpolation and search for valleys (8 atoms, 18 bands, 137 irreducible k-points): 3 s on 4 vCPUs (AMD EPYC).", "Together these used 16 vCPU-minutes."]}}